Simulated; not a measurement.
{"formula": "MgTiZnIn", "space_group": "Pmmm", "property": "optical response and colour of a metal", "method": {"name": "r²SCAN", "program": "dft", "known_error": "In our tests on 21 metals, its reflectance near 633 nm missed the measured one by 4 percentage points in the median, but by 19 to 28 in copper, TiN and AuAl₂, and in an earlier test by 38 in VN."}, "notes": ["The spectrum is that of independent particles, without local fields or spin–orbit coupling. The free electrons' damping isn't calculated, but taken as 0.1 eV. The transitions between bands are smeared by 0.1 eV, and their lifetimes, which would smooth peaks and dips, are left out.", "A reflectance is a flat surface's at normal incidence, and the colour is that of its mirror reflection in daylight. They and ε are means over polarisations. The film is free-standing and has that mean ε, and the sunlight is AM1.5G. The sphere is far smaller than the wavelength, and a value for a range is a mean over photon energy.", "These are the figures of the magnetic order that is given, and can change much with that order. The plasma energy and colour can be far off if the moments are false.", "The lowest plasmon is taken as the first energy at which ε₁ rises through zero with an ε₂ under 2, or under 5 if that zero is sharp. The strongest peak of energy loss can lie far higher. Over 8 eV ε₁ often grazes zero, so the plasmon can be many eV wide, and another zero could have counted. Its energy hasn't been tested against measurement.", "The remaining notes are on the crystal's structure and ground state.", "r²SCAN can give a metal moments that are too large, or that the real one lacks, and can choose the wrong order."], "values": {"unscreened_plasma_energy_of_free_electrons_eV": 3.3, "least_unscreened_plasma_energy_over_polarisations_eV": 2.65, "polarisation_of_plasmon_and_onset": "along a", "lowest_plasmon_eV": 13.29, "interband_onset_eV": null, "reflectance_percent": {"450 nm": 44, "550 nm": 51, "633 nm": 54, "650 nm": 54}, "permittivity_at_633_nm": {"ε1": 2.9, "ε2": 22}, "interband_ε2": {"0.5 eV": 33, "0.75 eV": 31, "1 eV": 29, "1.25 eV": 26, "1.5 eV": 24, "2 eV": 22, "3 eV": 13, "5 eV": 11}, "colour_CIELAB": {"L*": 77, "a*": -1, "b*": 7, "C*": 7}, "sunlight_absorbed_by_an_opaque_piece_percent": 47, "daylight_through_a_10_nm_film_percent": 24, "width_of_hyperbolic_range_eV": 0.0, "absorption_of_a_small_sphere_in_water_um2_per_um3": {"400 to 700 nm": 14, "700 to 1350 nm": 4.7}, "mean_interband_ε2_from_800_to_2500_nm": 28}, "structure": {"cell": {"a": 4.088, "b": 4.173, "c": 4.234}, "sites": [["Mg", "1a", 0, 0, 0], ["Ti", "1g", 0, 0.5, 0.5], ["Zn", "1f", 0.5, 0.5, 0], ["In", "1d", 0.5, 0, 0.5]], "relaxed_in": "r²SCAN", "starting_structure": "a calculated one from the Alexandria database"}, "ground_state": {"method": "r²SCAN", "program": "dft", "energy_above_hull_meV_per_atom": 37, "magnetic_order": "antiferromagnetic"}, "notes_on_the_results": {"notes": ["The free electrons' plasma energy is 3.30 eV (3.6 along a, 3.6 along b and 2.7 along c). The plasmon is given for light polarised along a, where the crystal conducts best. That polarisation's ε₁ first rises through zero at 0.79 eV, but with an ε₂ of 28 that is too damped to count as a plasmon. The lowest zero that is sharp, or has little loss, is the plasmon at 13.29 eV.", "Up to 8 eV, the mean ε₂ of the transitions between bands has local peaks of 34 at 0.6 eV and 19 at 3.8 eV. For light polarised along a, the ε₂ of the transitions between bands is already over 1 at 0.3 eV, the lowest energy that is looked at, so no onset is given. A clear window, in which it stays under 1 just above the plasmon, is looked for only where the plasmon lies under 5 eV.", "At 633 nm, by axis, ε is −0.59 + 18i along a, 2.3 + 26i along b and 7.1 + 23i along c. Depending on the polarisation, it reflects 52% along a, 56% along b and 52% along c, a contrast of 4 points.", "The absorption of a small sphere of it in water has no strong, clear peak between 0.5 and 5 eV, but rises to 41 μm² per μm³ by 5 eV. The sphere's plasmon needs ε₁ near −3.5 and a small ε₂.", "From 2.08 eV to 2.64 eV, ε₁ is negative for one polarisation and positive for another, and that is the widest of several such stretches. But to count as hyperbolic it has to be larger in size than ε₂ in both, and no such range is 0.05 eV wide. Within that stretch it comes nearest at 2.45 eV, where ε is 1.8 + 16i along a, −1.8 + 16i along b and 1.3 + 17i along c."]}, "run_times": {"this_property": ["r²SCAN single point with independent-particle optics (8 atoms, 600 k-points, 300-point k-mesh for the optics, 102 bands, k·p interpolation between the k-points, spin-polarised): 61 s on 16 vCPUs (AMD EPYC)."]}}